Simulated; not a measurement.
{"formula": "Ba2MgSi2O7", "space_group": "C2/c", "property": "lattice thermal conductivity", "of": {"temperature_K": 300}, "method": {"name": "the phonons' Boltzmann equation with three-phonon, four-phonon and isotope scattering, and wave-like tunnelling between branches, on forces from r²SCAN", "program": "The DFT code, phono3py 4.13 and FourPhonon 1.3, with our own scripts for the force constants", "known_error": "In our test of r²SCAN near 300 K on 44 crystals that are bonded in three dimensions, it lay typically 13% above single crystals' measured values and 50% above polycrystals', and one in ten was off by a factor of 2."}, "notes": ["The crystal is taken as perfectly ordered, and any mixing of its elements on one kind of site, as in a solid solution, would usually lower the conductivity, and greatly if their masses differ widely.", "The conductivity is a mean over directions, for the perfect lattice as it is at 0 K, whether or not that survives to this temperature.", "The force constants were fitted to the forces in 70 randomly displaced supercells, with Born charges found by perturbation theory with r²SCAN.", "The strongest bonds set the cubic forces' share, which says little of a loosely held atom.", "The carriers' medians are weighted by the heat that each mode carries, and that of the free path needn't be the product of the other two. These medians follow whichever modes still carry the heat, so more scattering can raise them.", "Branches are counted from the lowest at each wavevector.", "The phonons' mesh has 250 wavevectors, and a listed mode's share of the heat is that of all its equivalent wavevectors together. The modes nearest Γ also stand for the longer waves that the mesh misses, so their shares, and those of the lowest frequencies, depend on the mesh.", "Tunnelling between branches is in the conductivity, and is left out of the shares of the heat and of the medians.", "The grains' walls are taken to scatter every phonon. The values by axis within one grain have the bulk crystal's tunnelling.", "Wavevectors q are in the reciprocal axes of the conventional cell.", "The remaining notes are on the crystal's structure and ground state.", "The gap in r²SCAN is typically 20 to 30% too narrow, by our tests."], "structure": {"cell": {"a": 8.429, "b": 10.739, "c": 8.463, "beta": 110.77}, "sites": [["Ba", "8f", 0.2264, 0.0437, 0.4742], ["Mg", "4e", 0, 0.7417, 0.25], ["Si", "8f", 0.1145, 0.2835, 0.1367], ["O", "4e", 0, 0.3343, 0.25], ["O", "8f", 0.0291, 0.3523, 0.9551], ["O", "8f", 0.1105, 0.1337, 0.132], ["O", "8f", 0.1983, 0.1567, 0.7673]], "relaxed_in": "r²SCAN", "starting_structure": "a calculated one from the Materials Project"}, "values": {"conductivity_W_per_m_K": 3.6, "conductivity_by_axis_W_per_m_K": {"a": 4.2, "b": 2.9, "c": 4.3}, "principal_conductivities_W_per_m_K": [2.9, 3.3, 4.7], "isotopically_pure_conductivity_W_per_m_K": 3.6, "conductivity_in_100_nm_grains_W_per_m_K": 2.6, "conductivity_by_axis_within_one_100_nm_grain_W_per_m_K": {"a": 3.3, "b": 1.6, "c": 3.4}, "frequency_below_which_heat_is_carried_in_100_nm_grains_cm-1": {"50%": 66, "90%": 437}, "percent_of_heat_by_the_lowest_three_branches_in_100_nm_grains": 55, "lattice_thermal_diffusivity_mm2_per_s": 1.8, "isochoric_heat_capacity_MJ_per_m3_K": 1.97, "heat_carriers": {"median_free_path_nm": 28, "median_speed_km_per_s": 2.7, "median_lifetime_ps": 9.6, "percent_of_heat_capacity_that_carries_half_the_heat": 0.8}, "frequency_below_which_heat_is_carried_cm-1": {"50%": 53, "90%": 354}, "percent_of_heat_by_frequency_cm-1": {"0 to 50": 45, "50 to 100": 27, "100 to 150": 5, "150 to 200": 3, "200 to 250": 2, "250 to 300": 3, "300 to 350": 4, "350 to 400": 2, "400 to 450": 1, "450 to 500": 3, "over 500": 4}, "percent_of_heat_by_branch": {"1": 20, "2": 25, "3": 23, "4": 2, "5": 1, "6": 1, "7 to 72": 29}, "modes_that_carry_the_most_heat": [{"branch": 3, "at": "q = (0, 1/5, 0)", "equivalent_wavevectors": 2, "frequency_cm-1": 34, "speed_km_per_s": 5.3, "lifetime_ps": 70, "percent_of_heat": 7.9}, {"branch": 2, "at": "q = (0, 1/5, 1/5)", "equivalent_wavevectors": 4, "frequency_cm-1": 32, "speed_km_per_s": 2.9, "lifetime_ps": 34, "percent_of_heat": 2.5}, {"branch": 2, "at": "q = (1/5, 0, 0)", "equivalent_wavevectors": 2, "frequency_cm-1": 27, "speed_km_per_s": 3.0, "lifetime_ps": 48, "percent_of_heat": 2.5}, {"branch": 3, "at": "q = (1/5, 0, −1/5)", "equivalent_wavevectors": 2, "frequency_cm-1": 57, "speed_km_per_s": 4.8, "lifetime_ps": 18, "percent_of_heat": 2.4}, {"branch": 3, "at": "q = (1/5, 0, 0)", "equivalent_wavevectors": 2, "frequency_cm-1": 45, "speed_km_per_s": 4.8, "lifetime_ps": 17, "percent_of_heat": 2.3}, {"branch": 2, "at": "q = (0, 0, 1/5)", "equivalent_wavevectors": 2, "frequency_cm-1": 26, "speed_km_per_s": 2.8, "lifetime_ps": 48, "percent_of_heat": 2.2}, {"branch": 3, "at": "q = (0, 0, 1/5)", "equivalent_wavevectors": 2, "frequency_cm-1": 45, "speed_km_per_s": 4.8, "lifetime_ps": 16, "percent_of_heat": 2.2}, {"branch": 1, "at": "q = (1/5, 1/5, 0)", "equivalent_wavevectors": 4, "frequency_cm-1": 29, "speed_km_per_s": 2.6, "lifetime_ps": 34, "percent_of_heat": 2.1}], "heat_capacity_weighted_anharmonic_linewidth_percent_of_frequency": 2.3, "cubic_forces_at_classical_thermal_displacements_percent_of_harmonic": 15, "four_phonon_percent_of_heat_carrying_phonons_scattering": 5, "tunnelling_percent_of_conductivity": 11}, "ground_state": {"method": "r²SCAN", "program": "dft", "energy_above_hull_meV_per_atom": 0, "magnetic_order": "none"}, "notes_on_the_results": {"notes": ["The direction of the lowest principal value lies along b.", "The conductivity would be 5% higher without four-phonon scattering, and unchanged in the relaxation-time approximation.", "Our own correction for the longest sound waves, which phono3py's mesh samples poorly, gives 14% of the conductivity.", "Tunnelling isn't calculated again for the mean values without four-phonon scattering, with one isotope of each element and in grains, but is held at 0.40 W/(m K).", "By the fitted force constants, the lowest optical mode at Γ is 77 cm⁻¹, moving the atoms mostly along c, with 96% of its kinetic energy on Ba; and the lowest mode of the waves that double the cell, at q = (0, 0, 1/2), is 55 cm⁻¹, moving the atoms mostly along a, with 73% of its kinetic energy on Ba and 16% on O.", "A separate calculation of its harmonic spectrum, by frozen waves, found no imaginary mode at its own wavevectors."]}, "run_times": {"this_property": ["Drawing of randomly displaced supercells: 3 s on 4 vCPUs (AMD EPYC).", "r²SCAN single point, 74 runs: from 9 s (72 atoms, 4 k-points) to 32 s (120 atoms, 6 k-points) on 16 vCPUs (AMD EPYC), summing to 18 min.", "r²SCAN DFPT permittivity and Born charges with their ground state (24 atoms, 30 k-points, further k-points of its own for the field's response): 19 s on 16 vCPUs (AMD EPYC).", "phono3py and FourPhonon, phonon Boltzmann transport with three-phonon scattering and randomly sampled four-phonon processes, after a fit of force constants to given forces (24 atoms, 250 three-phonon q-points): 8.9 min on 16 vCPUs (AMD EPYC).", "Together these used 7.4 vCPU-hours."]}}